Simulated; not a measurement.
{"subject": "Diffusion of one Pd adatom at a close-packed step of Al(100)", "series": ["Adatoms at a close-packed step of Al(100), in which the adatom changes", "Pd adatoms at a close-packed step of metals' fcc (100) faces, in which the substrate's metal changes"], "substrate": "The cell has Al₈₀ and one adatom, in 11.28 × 12.93 Å at 84°, and is 23.8 Å high. It was cut from the fcc crystal (a = 3.990 Å in r²SCAN+rVV10), with close-packed rows along x, and its lowest 40 atoms are held. The slab is the vicinal (9 1 1) face, whose straight steps have no kinks and lie only four or five rows apart. The clean slab was relaxed in each semilocal method, also from one random shake, which found nothing lower by over 0.02 eV. No other reconstruction was tried, whatever the real face does.", "method": {"r²SCAN+rVV10": "Plane-wave PAW in the DFT code, with a cutoff of 450 eV (the middle of a smooth one), 3 × 3 k-points centred on Γ, Gaussian smearing of 0.15 eV extrapolated to zero, and a dipole correction. Sites and saddles were run without spin, unless a test of each found a lower magnetic state. Each site and saddle is converged to 0.03 eV/Å on DFT's own forces, and each saddle's DFT curvature along its path is negative or nearly zero, unless a doubt says otherwise. Forces had an SCF tolerance of 1e-6 eV an atom, which is looser than the default. Each energy had the default, and the program's search for lower electronic states.", "PBEsol": "Converged in the same way at its own lattice constant (+0.6%), with a cutoff of 420 eV. r²SCAN+rVV10's points didn't give its barriers, so it had a search of its own, from those paths.", "RPBE": "Converged in the same way at its own lattice constant (+1.9%), with a cutoff of 420 eV. Its points began at r²SCAN+rVV10's, and it had no search of its own for other sites or paths.", "search": "The learned potential PET-MAD-S v1.6.0, corrected to this case's 32 r²SCAN+rVV10 points, proposed the structures. From 20 unlike places it found 5 sites and traced 6 paths between sites, and 1 exchange with one surface atom, of which DFT followed the lowest if it came within about 0.6 eV of the hops. Every energy here is DFT's, but which sites a saddle joins, and the stability of each point in other directions, rest on that corrected potential.", "left_out": "The energies have no zero-point or thermal part, and no spin–orbit coupling. The cell is neutral, and the surface has no defects but those named."}, "known_errors": ["Against 5 measured barriers along steps, r²SCAN+rVV10's median error is 35% (0.27 eV), and against 10 measured Ehrlich–Schwoebel barriers it is 0.15 eV (120% of their mean size), with 0.68 eV the worst. PBEsol's are 39% and 136%, and RPBE's 30% and 98%. Always guessing the median measured value would err by 18% and 0.05 eV (44%), so both miss our marks. It was noticed afterwards that one measured descent probably counts from a trap at the step's brink. Counted so, r²SCAN+rVV10's median error falls to 0.10 eV (85%), which still misses. Real steps have kinks, at which descent can be easier. On flat faces, mostly of metals, r²SCAN+rVV10's barriers have a median error of 26% against 87 measurements, which misses our mark of 20%.", "Against 26 measured adsorption energies of metal atoms, nearly all on metals, r²SCAN+rVV10's median error is 26% (0.53 eV; always guessing the measured median gives 15%), and it binds too strongly in 21. That misses our mark of 10%.", "A harder search from other starts, begun on another potential, was made for 7 random cases of this sort (1 slower one had not ended, and may do worse). It changed none of 27 barriers by over 0.03 eV, and 1 more had a value in only one of the searches. Rearranged structures are only met by chance, and it met one over 0.1 eV below the usual search's lowest in none of those cases.", "In 4 random cases at steps, one more layer with a finer k-mesh and more vacuum changed barriers by a mean of 0.02 eV (4% of their mean size) and at most 0.05 eV, and adsorption energies by a mean of 0.01 eV (1% or less of their mean size) and at most 0.01 eV. It changed one case's Ehrlich–Schwoebel barriers by more, from +0.09 to -0.06 eV by a hop, and from -0.07 to -0.16 by exchange. Wider terraces weren't tried. "], "meanings": "An adsorption energy is from the clean slab and the free atom, and is negative where the atom binds. The terrace's hop runs along the step, between the first and second rows behind the edge's own. A barrier for descending counts from the lowest site at the brink, or from the terrace's if the brink has none. An Ehrlich–Schwoebel barrier is the descent's saddle less that of the terrace's hop. In an exchange the adatom takes the place of an atom of the edge, and pushes it out to the step's foot. Exchange on the terrace and along the foot isn't covered, though on some (100) faces it is the terrace's easier move.", "energies_eV": {"barrier for hopping along the step's foot": {"r²SCAN+rVV10": 0.639, "PBEsol": 0.616, "RPBE": 0.54}, "barrier for descending by a hop": {"r²SCAN+rVV10": 1.375, "PBEsol": 1.422, "RPBE": 1.095}, "barrier for descending by exchange": {"r²SCAN+rVV10": 0.383, "PBEsol": 0.322, "RPBE": 0.454}, "adsorption energy at the step's foot": {"r²SCAN+rVV10": -5.575, "PBEsol": -5.643, "RPBE": -4.452}}, "not_found": ["The barrier for hopping on the terrace isn't given in r²SCAN+rVV10, as the search probably missed a far lower route, which the flat face has.", "The barrier for hopping on the terrace isn't given in PBEsol, as the search probably missed a far lower route, which the flat face has.", "The barrier for hopping on the terrace isn't given in RPBE, as the search probably missed a far lower route, which the flat face has.", "Nor is any Ehrlich–Schwoebel barrier given in r²SCAN+rVV10, PBEsol and RPBE, as those count from the terrace's saddle."], "agreement_between_methods": ["The barrier for hopping along the step's foot spans 0.099 eV among these 3 methods, or 17% of their mean size.", "The adsorption energy at the step's foot spans 1.191 eV among these 3 methods, or 23% of their mean size.", "Of descent by a hop and descent by exchange, descent by exchange is lower in r²SCAN+rVV10, PBEsol and RPBE.", "They agree on the sign of each energy that more than one of them gives."], "rates_per_second": {"about": "At 25, 100, 250 and 400 °C, for crossing one copy of that saddle from the site that its barrier counts from, by transition-state theory with no tunnelling or recrossing. Every method takes r²SCAN+rVV10's prefactors, which treat the adatom alone, on a held slab, as a quantum harmonic oscillator. The prefactors haven't been checked against measurements, and an error of 0.1 eV in a barrier changes a rate 49-fold at 25 °C and 5.6-fold at 400 °C.", "hopping along the step's foot": {"prefactor": "3.5e12, 3.5e12, 3.4e12, 3.4e12 (from vibrations of 3.3, 3.6 and 4.2 THz at the site, and 2.9 and 4.9 THz across the saddle)", "r²SCAN+rVV10": "5.5e1, 8.1e3, 2.4e6, 5.7e7", "PBEsol": "1.3e2, 1.7e4, 4.0e6, 8.4e7", "RPBE": "2.6e3, 1.8e5, 2.2e7, 3.1e8", "fastest_over_slowest": "47, 22, 9, 5.5"}, "descending by a hop": {"prefactor": "3.2e12, 3.2e12, 3.2e12, 3.2e12 (from vibrations of 3.7, 3.9 and 4.0 THz at the site, and 3.7 and 4.9 THz across the saddle)", "r²SCAN+rVV10": "1.8e-11, 8.6e-7, 1.8e-1, 1.6e2", "PBEsol": "2.9e-12, 2.0e-7, 6.4e-2, 7.2e1", "RPBE": "9.9e-7, 5.2e-3, 9.0e1, 2.0e4", "fastest_over_slowest": "3.4e5, 2.6e4, 1.4e3, 2.8e2"}, "descending by exchange": {"prefactor": "3.5e12, 3.5e12, 3.4e12, 3.4e12 (assumed to be that for hopping along the step's foot, so these rates may be tenfold off or more)", "r²SCAN+rVV10": "1.2e6, 2.3e7, 7.0e8, 4.7e9", "PBEsol": "1.3e7, 1.5e8, 2.7e9, 1.3e10", "RPBE": "7.3e4, 2.6e6, 1.5e8, 1.4e9", "fastest_over_slowest": "1.7e2, 61, 19, 9.7"}}, "sites_and_saddles_in_r²SCAN+rVV10": {"terrace site": {"nearest_neighbours_A": "2 Al at 2.44, 2 Al at 2.45", "distance_beyond_the_edge's_row_A": -4.15, "height_over_the_edge's_row_A": 1.33, "most_displaced_atom_of_the_slab": "Al, by 0.11 Å", "adatom's_Hirshfeld_moment_muB": 0.0, "change_in_the_work_function_eV": -0.03, "atoms_around_the_adatom_A": "Pd 0.00 0.00 0.00; Al 1.48 -1.24 -1.49; Al -1.48 -1.24 -1.50; Al -1.48 1.66 -1.02; Al 1.48 1.65 -1.02; Al 0.00 0.54 -3.26"}, "saddle on the terrace, whose barrier isn't given": {"nearest_neighbours_A": "2 Al at 2.32", "distance_beyond_the_edge's_row_A": -4.11, "height_over_the_edge's_row_A": 1.66, "most_displaced_atom_of_the_slab": "Al, by 0.19 Å", "adatom's_Hirshfeld_moment_muB": 0.0, "change_in_the_work_function_eV": -0.14, "adatom's_rough_share_of_the_motion_along_the_path": 0.9, "atoms_around_the_adatom_A": "Pd 0.00 0.00 0.00; Al 0.00 1.77 -1.50; Al 0.00 -1.24 -1.96; Al -2.80 1.58 -1.36; Al 2.81 1.58 -1.36; Al 2.80 -1.15 -1.80; Al -2.80 -1.15 -1.81; Al -1.41 0.56 -3.65; Al 1.42 0.56 -3.64"}, "site at the brink": {"energy_over_the_terrace_site_eV": 0.027, "nearest_neighbours_A": "1 Al at 2.43, 3 Al at 2.44", "distance_beyond_the_edge's_row_A": -1.33, "height_over_the_edge's_row_A": 1.3, "most_displaced_atom_of_the_slab": "Al, by 0.13 Å", "adatom's_Hirshfeld_moment_muB": 0.0, "change_in_the_work_function_eV": -0.02, "atoms_around_the_adatom_A": "Pd 0.00 0.00 0.00; Al -1.50 1.60 -1.06; Al 1.50 1.60 -1.06; Al 1.49 -1.28 -1.45; Al -1.49 -1.28 -1.45; Al 0.00 0.51 -3.24"}, "saddle of the descent by a hop": {"energy_over_the_terrace_site_eV": 1.402, "nearest_neighbours_A": "2 Al at 2.32", "distance_beyond_the_edge's_row_A": 0.66, "height_over_the_edge's_row_A": 1.63, "most_displaced_atom_of_the_slab": "Al, by 0.12 Å", "adatom's_Hirshfeld_moment_muB": 0.0, "change_in_the_work_function_eV": -0.18, "adatom's_rough_share_of_the_motion_along_the_path": 0.89, "atoms_around_the_adatom_A": "Pd 0.00 0.00 0.00; Al 1.53 -0.39 -1.70; Al -1.52 -0.39 -1.71; Al 0.00 1.41 -3.28; Al 1.41 -3.15 -2.12; Al -1.42 -3.15 -2.12; Al 0.00 -1.39 -3.89"}, "saddle of the descent by exchange": {"energy_over_the_terrace_site_eV": 0.41, "nearest_neighbours_A": "1 Al at 2.42, 1 Al at 2.49, 1 Al at 2.53, 1 Al at 2.55, 1 Al at 2.69, 1 Al at 2.78", "distance_beyond_the_edge's_row_A": -0.44, "height_over_the_edge's_row_A": -0.05, "most_displaced_atom_of_the_slab": "Al, by 1.88 Å, with its neighbours 1 Pd at 2.53, 1 Al at 2.61, 1 Al at 2.75 Å", "adatom's_Hirshfeld_moment_muB": 0.0, "change_in_the_work_function_eV": 0.01, "adatom's_rough_share_of_the_motion_along_the_path": 0.32, "atoms_around_the_adatom_A": "Pd 0.00 0.00 0.00; Al 0.87 -0.58 -2.18; Al 2.43 0.49 0.16; Al -1.21 2.11 0.68; Al -0.70 -2.44 -0.21; Al 0.72 2.18 -1.41; Al -1.93 -0.53 -1.93; Al 2.11 -2.22 -0.26; Al -3.41 0.56 0.17; Al -2.18 2.27 -1.74; Al -0.61 1.21 -3.82; Al -3.50 -2.26 -0.23"}, "site at the step's foot": {"nearest_neighbours_A": "2 Al at 2.43, 1 Al at 2.54, 1 Al at 2.55, 1 Al at 2.67", "distance_beyond_the_edge's_row_A": 2.75, "height_over_the_edge's_row_A": -0.55, "most_displaced_atom_of_the_slab": "Al, by 0.16 Å", "adatom's_Hirshfeld_moment_muB": 0.0, "change_in_the_work_function_eV": -0.01, "atoms_around_the_adatom_A": "Pd 0.00 0.00 0.00; Al 1.52 -1.03 -1.59; Al -1.53 -1.03 -1.59; Al -1.43 1.81 -1.07; Al 1.42 1.82 -1.08; Al 0.00 -2.66 0.16; Al -0.01 0.74 -3.37; Al -2.85 -2.81 0.12; Al 2.85 -2.82 0.12"}, "saddle along the step's foot": {"energy_over_the_terrace_site_eV": 0.332, "nearest_neighbours_A": "1 Al at 2.30, 2 Al at 2.50, 1 Al at 2.73", "distance_beyond_the_edge's_row_A": 2.13, "height_over_the_edge's_row_A": -0.05, "most_displaced_atom_of_the_slab": "Al, by 0.40 Å", "adatom's_Hirshfeld_moment_muB": 0.0, "change_in_the_work_function_eV": -0.03, "adatom's_rough_share_of_the_motion_along_the_path": 0.59, "atoms_around_the_adatom_A": "Pd 0.00 0.00 0.00; Al -0.01 -0.38 -2.27; Al 1.44 -2.03 -0.22; Al -1.44 -2.04 -0.23; Al -0.01 2.33 -1.41; Al 2.84 -0.25 -1.88; Al -2.85 -0.25 -1.88; Al -0.01 -3.13 -2.47; Al 2.83 2.53 -1.52; Al -2.84 2.52 -1.52"}}, "clean_surface": {"work_function_eV": {"r²SCAN+rVV10": 4.39, "PBEsol": 4.31, "RPBE": 4.2}}, "free_atom": {"moment_muB": {"r²SCAN+rVV10": 0.0, "PBEsol": 0.0, "RPBE": 0.0}}, "run_times": ["r²SCAN+rVV10 relaxation of a bulk metal in the DFT code (1 atoms): 7 s on 8 vCPUs (AMD EPYC).", "r²SCAN+rVV10 relaxation of a clean slab (80 atoms): 227 s on 16 vCPUs (Intel Xeon 6975P-C).", "search for sites and paths on the learned potential PET-MAD-S v1.6.0 (81 atoms): 357 s on 8 vCPUs (Intel Xeon).", "r²SCAN+rVV10 single points that steer the search in the DFT code, 7 runs (81 atoms): 12 to 22 s each on one H100.", "search for sites and paths on the learned potential PET-MAD-S v1.6.0, corrected to the DFT points so far, 4 runs (81 atoms): 420 to 624 s each on 8 vCPUs (AMD EPYC, Intel Xeon).", "r²SCAN+rVV10 points that settle a minimum, and its search for lower states, in the DFT code, 3 runs (81 atoms): 38 to 46 s each on one H100.", "r²SCAN+rVV10 points that settle a saddle, and its search for lower states, in the DFT code, 4 runs (81 atoms): 27 to 33 s each on one H100.", "r²SCAN+rVV10 single point of a clean slab, with the search for lower states, in the DFT code (80 atoms): 194 s on 16 vCPUs (Intel Xeon).", "r²SCAN+rVV10 states of a free atom in the DFT code (1 atoms): 108 s on 8 vCPUs (AMD EPYC).", "r²SCAN+rVV10 single points for the adatom's vibrations in the DFT code, 6 runs (81 atoms): 16 to 22 s each on one H100.", "PBEsol relaxation of a bulk metal in the DFT code (1 atoms): 5 s on 8 vCPUs (AMD EPYC).", "PBEsol relaxation of a clean slab, 2 runs (80 atoms): 22 to 77 s each on 16 vCPUs (Intel Xeon).", "PBEsol single point of a clean slab, with the search for lower states, in the DFT code (80 atoms): 128 s on 16 vCPUs (Intel Xeon).", "PBEsol states of a free atom in the DFT code (1 atoms): 14 s on 8 vCPUs (AMD EPYC).", "PBEsol points that settle a minimum, and its search for lower states, in the DFT code, 3 runs (81 atoms): 25 to 31 s each on one H100.", "PBEsol points that settle a saddle, and its search for lower states, in the DFT code, 4 runs (81 atoms): 23 to 36 s each on one H100.", "PBEsol single points that steer the search in the DFT code (81 atoms): 12 s on one H100.", "RPBE relaxation of a bulk metal in the DFT code (1 atoms): 6 s on 8 vCPUs (AMD EPYC).", "RPBE relaxation of a clean slab, 2 runs (80 atoms): 27 to 114 s each on 16 vCPUs (Intel Xeon, Intel Xeon 6975P-C).", "RPBE single point of a clean slab, with the search for lower states, in the DFT code (80 atoms): 258 s on 16 vCPUs (AMD EPYC 9755).", "RPBE states of a free atom in the DFT code (1 atoms): 18 s on 8 vCPUs (AMD EPYC).", "RPBE points that settle a minimum, and its search for lower states, in the DFT code, 3 runs (81 atoms): 21 to 30 s each on one H100.", "RPBE points that settle a saddle, and its search for lower states, in the DFT code, 4 runs (81 atoms): 27 to 51 s each on one H100."]}